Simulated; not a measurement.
{"formula": "Ba4MgSbO8", "space_group": "Cmmm", "property": "magnetic moments under pressure", "method": {"name": "r²SCAN, from cells of slightly less and more volume with the shape and atoms relaxed, at 0 K", "program": "dft", "known_error": "In our tests of r²SCAN on three strongly magnetic metals, the net moment's fall with pressure was within 12% of the measured one in two of them, but three times too small in YFe₂, and in 29 crystals whose d ln m/d ln V was 1 or more, another meta-GGA found no magnetic order in half, and typically differed by a factor of two in the rest."}, "notes": ["The values leave out spin–orbit coupling.", "The remaining notes are on the crystal's structure and ground state.", "r²SCAN can give a metal moments that are too large, or that the real one lacks, and can choose the wrong order."], "caution": "Some of these results are doubtful; see the notes after them.", "structure": {"cell": {"a": 5.746, "b": 13.477, "c": 5.794}, "sites": [["Ba", "4i", 0, 0.358, 0], ["Ba", "4j", 0, 0.1435, 0.5], ["Mg", "2a", 0, 0, 0], ["Sb", "2c", 0.5, 0, 0.5], ["O", "4i", 0, 0.1592, 0], ["O", "4j", 0, 0.3494, 0.5], ["O", "8o", 0.2559, 0, 0.257]], "relaxed_in": "r²SCAN", "starting_structure": "a guess, made by putting other elements into another crystal's structure, and relaxing or resizing it with learned potentials"}, "values": {"log_moment_slope_with_log_volume": 0.18, "hydrostatic_bulk_modulus_GPa": 94.0}, "ground_state": {"method": "r²SCAN", "program": "dft", "energy_above_hull_meV_per_atom": 0, "magnetic_order": "ferromagnetic", "kind_of_order_is_decided_in_this_method": false}, "notes_on_the_results": {"notes": ["With 2% less and more volume (steps of 0.02 in ln V), and the shape and atoms relaxed, in the same magnetic order, the pressure changes by +1.98 and −1.78 GPa, which is a bulk modulus of 94.0 GPa. Each 1% of volume changes a by 0.35%, b by 0.34% and c by 0.31%.", "The integral of the spin density's size, which is 0.08 μB per atom, changes by −0.37% when squeezed and by +0.37% when stretched, so d ln m/d ln V is 0.18. The net moment doesn't change.", "Its elastic constants didn't settle whether the structure is mechanically stable, and these results are for it with its symmetry kept.", "The remaining notes are on the crystal's structure and ground state.", "The magnetic order is undecided, since the lowest states are too close to rank with confidence.", "The ground state's Fermi level lies about 0.3 eV below a gap of about 3.7 eV, with 1 hole between them for every 14 atoms. The crystal's carriers and moments are those of holes in its anions' p bands. A functional without exact exchange spreads such holes too far, and so can a hybrid on the same symmetric structure. A real crystal would probably trap them, on single anions or in bonds between two, and not be a magnetic metal."]}, "run_times": {"this_property": ["r²SCAN relaxation in a fixed cell, 6 runs (14 atoms, 420 k-points, spin-polarised): from 29 s (2 steps) to 51 s (4 steps) on 16 vCPUs (AMD EPYC), summing to 3.7 min."]}}